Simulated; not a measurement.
{"formula": "TlIn2VCl6", "space_group": "P2_1/c", "property": "magnetic ground state among collinear orders", "method": {"name": "r²SCAN+U+rVV10 (U = 1 eV on V)", "program": "dft", "known_error": "On oxides and halides with a U in our tests, it told rightly whether a magnet has a net moment or is an antiferromagnet in 158 of 184, missed measured ordered moments by 0.3 μB on average, and gave an order to 10 of 11 that really have none. Its competing phases and elements may have used any of our builds. Put on one zero, their energies agreed within 0.13 meV per atom in nine of ten, but about one magnetic run in fifty ended in another state."}, "notes": ["The moments are spins alone, and a site's is that within a sphere whose radius is about 0.4 of its atom's shortest bond.", "The values with spin–orbit coupling rest on a further run, with no atom moved and the spins started along c. All the others leave it out.", "In our tests on five chlorides and bromides, the gap in r²SCAN with a U was up to 1.5 eV too narrow."], "caution": "Some of these results are doubtful; see the notes after them.", "structure": {"cell": {"a": 6.553, "b": 8.415, "c": 11.097, "beta": 118.37}, "sites": [["Tl", "2a", 0, 0, 0], ["In", "4e", 0.2016, 0.0753, 0.7503], ["V", "2d", 0.5, 0, 0.5], ["Cl", "4e", 0.1669, 0.1427, 0.4777], ["Cl", "4e", 0.2662, 0.7306, 0.9037], ["Cl", "4e", 0.4236, 0.092, 0.2773]], "relaxed_in": "r²SCAN+U+rVV10 (U = 1 eV on V)", "starting_structure": "a calculated one from the Alexandria database"}, "values": {"magnetic_order": "antiferromagnetic", "kind_of_order_is_decided_in_this_method": false, "net_moment_μB_per_formula_unit": 0.0, "site_moments_μB": {"V": [1.79, -1.79]}, "with_spin_orbit": {"sizes_of_spin_moments_μB": {"V": 1.79}}, "without_it_on_the_same_k_points": {"sizes_of_spin_moments_μB": {"V": 1.79}}, "list_of_orders": [{"order": "the ground state's order (spins opposed in all of the V–V pairs at 6.55 Å and none at 6.96 Å)", "energy_meV_per_magnetic_atom": -0.3}, {"order": "parallel spins", "energy_meV_per_magnetic_atom": 0}, {"order": "spins opposed in none of the V–V pairs at 6.55 Å and half at 6.96 Å", "energy_meV_per_magnetic_atom": 0.5}, {"order": "spins opposed in all of the V–V pairs at 6.55 Å and half at 6.96 Å", "energy_meV_per_magnetic_atom": 0.7}]}, "ground_state": {"method": "r²SCAN+U+rVV10", "program": "dft", "energy_above_hull_meV_per_atom": 89}, "notes_on_the_results": {"notes": ["By their coarse meshes of k-points, the list's energies can be several meV off.", "The magnetic order is undecided, since the lowest states are too close to rank with confidence. One of them has a net moment of 2.0 μB per formula unit, and the values are for another. Spins are opposed in all of the V–V pairs at 6.55 Å and in none at 6.96 Å. The spins form alternating (100) layers, 5.8 Å apart. With its spins parallel, the net moment is 2.00 μB per formula unit, which counts the spin outside the spheres too.", "This is the lowest state found from 12 collinear starts. The list's distances and energies, per V, are from rougher runs with fewer k-points, on the structure relaxed from parallel spins. With the full k-points, and relaxed only where that promised a gain, this state lies 0.3 meV per V below parallel spins. Relaxing this order promised next to no gain, so its structure is the one to which the parallel start relaxed. The gap depends on the order: in r²SCAN+U+rVV10 and on the same k-points, another state, with a net moment of 2.0 μB per formula unit, has a gap that is 0.15 eV narrower. The list leaves out further states, from +1.7 up.", "The electrons with a U may settle in several states, and this is the lowest that a search found in this cell."]}}